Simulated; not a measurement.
{"formula": "Sr2Zn3Ga4Al", "space_group": "P-4m2", "property": "optical response and colour of a metal", "method": {"name": "r²SCAN", "program": "dft", "known_error": "In our tests on 21 metals, its reflectance near 633 nm missed the measured one by 4 percentage points in the median, but by 19 to 28 in copper, TiN and AuAl₂, and in an earlier test by 38 in VN."}, "notes": ["The spectrum is that of independent particles, without local fields or spin–orbit coupling. The free electrons' damping isn't calculated, but taken as 0.1 eV. The transitions between bands are smeared by 0.1 eV, and their lifetimes, which would smooth peaks and dips, are left out.", "A reflectance is a flat surface's at normal incidence, and the colour is that of its mirror reflection in daylight. They and ε are means over polarisations. The film is free-standing and has that mean ε, and the sunlight is AM1.5G. The sphere is far smaller than the wavelength, and a value for a range is a mean over photon energy.", "The lowest plasmon is taken as the first energy at which ε₁ rises through zero with an ε₂ under 2, or under 5 if that zero is sharp. The strongest peak of energy loss can lie far higher. Over 8 eV ε₁ often grazes zero, so the plasmon can be many eV wide, and another zero could have counted. Its energy hasn't been tested against measurement."], "values": {"unscreened_plasma_energy_of_free_electrons_eV": 5.41, "least_unscreened_plasma_energy_over_polarisations_eV": 4.03, "polarisation_of_plasmon_and_onset": "across c", "lowest_plasmon_eV": 12.63, "interband_onset_eV": null, "reflectance_percent": {"450 nm": 54, "550 nm": 56, "633 nm": 54, "650 nm": 53}, "permittivity_at_633_nm": {"ε1": 1.9, "ε2": 22}, "interband_ε2": {"0.5 eV": 49, "0.75 eV": 26, "1 eV": 14, "1.25 eV": 13, "1.5 eV": 17, "2 eV": 22, "3 eV": 18, "5 eV": 5.0}, "colour_CIELAB": {"L*": 79, "a*": -1, "b*": 1, "C*": 2}, "sunlight_absorbed_by_an_opaque_piece_percent": 39, "daylight_through_a_10_nm_film_percent": 22, "width_of_hyperbolic_range_eV": 0.0, "absorption_of_a_small_sphere_in_water_um2_per_um3": {"400 to 700 nm": 13, "700 to 1350 nm": 7.4}, "mean_interband_ε2_from_800_to_2500_nm": 20}, "structure": {"cell": {"a": 4.285, "c": 11.049}, "sites": [["Sr", "2g", 0, 0.5, 0.2534], ["Zn", "1a", 0, 0, 0], ["Zn", "2g", 0, 0.5, 0.6331], ["Ga", "1c", 0.5, 0.5, 0.5], ["Ga", "1d", 0, 0, 0.5], ["Ga", "2g", 0, 0.5, 0.8629], ["Al", "1b", 0.5, 0.5, 0]], "relaxed_in": "r²SCAN", "starting_structure": "a calculated one from the Alexandria database"}, "ground_state": {"method": "r²SCAN", "program": "dft", "energy_above_hull_meV_per_atom": 11, "magnetic_order": "none"}, "notes_on_the_results": {"notes": ["The free electrons' plasma energy is 5.41 eV (6.0 across c and 4.0 along c). The plasmon is given for light polarised across c, where the crystal conducts best. That polarisation's ε₁ first rises through zero at 1.69 eV, but with an ε₂ of 21 that is too damped to count as a plasmon. The lowest zero that is sharp, or has little loss, is the plasmon at 12.63 eV.", "Up to 8 eV, the mean ε₂ of the transitions between bands has a local peak of 22 at 2.0 eV. For light polarised across c, the ε₂ of the transitions between bands is already over 1 at 0.3 eV, the lowest energy that is looked at, so no onset is given. A clear window, in which it stays under 1 just above the plasmon, is looked for only where the plasmon lies under 5 eV.", "At 633 nm, by axis, ε is −0.63 + 23i across c and 7.1 + 18i along c. Depending on the polarisation, it reflects 57% across c and 48% along c, a contrast of 9 points.", "Between 0.5 and 5 eV, a small sphere of it in water absorbs with its most prominent peak at 1.34 eV, where its cross-section for each volume is 11 μm² per μm³ and ε is −3.1 + 8.6i. By 5 eV that cross-section has risen further, to 90. The sphere's plasmon needs ε₁ near −3.5 and a small ε₂.", "From 1.91 eV to 2.74 eV, ε₁ is negative for one polarisation and positive for another, and that is the widest of several such stretches. But to count as hyperbolic it has to be larger in size than ε₂ in both, and no such range is 0.05 eV wide. Within that stretch it comes nearest at 2.21 eV, where ε is −4.7 + 21i across c and 4.2 + 19i along c."]}, "run_times": {"this_property": ["r²SCAN single point with independent-particle optics (10 atoms, 294 k-points, 147-point k-mesh for the optics, 126 bands, k·p interpolation between the k-points): 90 s on 4 vCPUs (AMD EPYC)."]}}